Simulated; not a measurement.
{"material": "amorphous Si₆₈Zr₁₇Al₁₅ oxide", "family": "silicate glasses and oxynitrides", "design": {"base": "Si", "second": "Al", "second_percent": 15, "third": "Zr", "third_percent": 17, "fourth": null, "fourth_percent": 0, "nitrogen": 0}, "nominal_atomic_percent": {"Al": 5.13, "O": 65.81, "Si": 23.25, "Zr": 5.81}, "method": "One cell of this glass, which learned potentials quenched from the melt and DFT then relaxed. One cell's values scatter about the glass's. Springs kept the hot anions from pairing. So fast a quench leaves more disorder than a real glass has, and the composition may really crystallise or unmix. VASP then calculated the cells in r²SCAN+rVV10 at one k-point, without spin. A cell counts as relaxed if no force is over 0.15 eV/Å. A learned potential proposes how the ions follow a strain or a field, and directions in which it slides are pinned. That can leave one cell's modulus a fifth too high. The moduli are Voigt's averages, an upper bound. Neighbours are counted within 1.32 times the cation's usual distance to its three nearest anions, and their means are over the cations. The mean bond length averages each kind of bond's median. The formation energy is from the elements' crystals and molecules, whose runs had their own cutoff and k-meshes, with no correction. The electrons' responses are plain r²SCAN's. The spectrum is of independent electrons on a finer mesh, with the empty bands raised by HSE06's shift. Tauc's line is fitted where α is 30,000 to 200,000 per cm, and no gap is given where it ends well below the cells' lowest transitions. The index is at 633 nm, from ε∞ in a finite field, with that spectrum's dispersion.", "check_against_measurements": {"summary": "Against measurements on dense films and bulk glasses of oxides and oxynitrides, this method's mean error, and its root-mean-square error in a change, were: density 1% low and 5% (45 cases); Young's modulus 18% low and 21% (29 cases); index 1% high and 3% (34 cases); dielectric constant κ 3% low and 37% (76 cases); Tauc gap 13% low and 23% (31 cases, and 1 with no value). Over amorphous materials of all sorts, they were 1% high and 2% for 50 bond lengths, and 1% high and 13% for 53 coordination numbers. No formation energy or thermal conductivity was compared.", "properties": {"density": {"bar": "met", "least_change_taken_as_resolved": "12%"}, "Young's modulus": {"bar": "missed, with an error in a change of 21% (23% among films), against a bar of 11% and 64% for predicting no change", "least_change_taken_as_resolved": "26%"}, "refractive index": {"bar": "missed, with an error in a change of 4.1% among films, against a bar of 3.5% and 19% for predicting no change", "least_change_taken_as_resolved": "7%"}, "dielectric constant κ": {"bar": "missed, with an error in a change of 37% (45% among films), against a bar of 15% and 90% for predicting no change", "least_change_taken_as_resolved": "57%"}, "Tauc gap": {"bar": "missed, with an error in a change of 23%, against a bar of 9% and 39% for predicting no change", "least_change_taken_as_resolved": "26%"}, "mean bond length": {"bar": "missed, with an error in a change of 2.7% among films, against a bar of 2% and 22% for predicting no change", "least_change_taken_as_resolved": "4%"}, "mean coordination number": {"bar": "missed, with an error in a change of 13% (15% among films), against a bar of 10% and 69% for predicting no change", "least_change_taken_as_resolved": "17%"}}}, "atoms_in_the_cell": {"Al": 6, "O": 67, "Si": 23, "Zr": 6}, "density_g_per_cm3": 2.814, "youngs_modulus_gpa": 66.466, "mean_coordination": 4.257, "mean_bond_length_angstrom": 1.739, "formation_energy_ev_per_atom": -3.073, "bulk_modulus_gpa": 38.528, "shear_modulus_gpa": 27.409, "failures": [], "structure_from_the_learned_potential": {"cubic_cell_side_angstrom": 11.302, "positions_angstrom": {"Al": [[10.549, 2.383, 9.006], [3.426, 8.25, 5.132], [8.364, 3.955, 9.965], [10.965, 2.383, 6.235], [4.085, 9.752, 7.696], [0.854, 4.356, 4.62]], "O": [[5.646, 2.449, 7.374], [6.882, 9.897, 9.804], [7.305, 0.378, 7.847], [10.565, 4.003, 5.609], [9.903, 9.677, 8.568], [3.196, 3.402, 8.076], [0.935, 3.996, 2.792], [9.684, 5.072, 2.451], [5.508, 5.204, 0.18], [4.921, 11.118, 8.261], [8.579, 3.095, 3.757], [0.805, 10.091, 10.446], [9.862, 2.574, 1.243], [3.574, 3.624, 1.179], [5.595, 4.657, 2.689], [8.936, 9.984, 5.552], [2.802, 1.694, 3.358], [6.582, 7.341, 10.473], [0.334, 1.388, 9.863], [4.614, 9.354, 5.892], [7.55, 5.877, 4.672], [3.418, 9.463, 1.359], [7.683, 1.974, 5.836], [7.736, 0.874, 0.854], [7.714, 7.189, 2.199], [5.755, 0.317, 5.591], [8.929, 2.186, 10.129], [10.175, 0.176, 0.276], [10.084, 4.227, 9.362], [1.223, 2.594, 5.252], [4.459, 8.558, 8.848], [4.709, 7.371, 2.156], [10.377, 7.566, 1.695], [9.892, 1.638, 7.566], [2.518, 0.285, 5.581], [10.079, 1.293, 5.104], [1.329, 4.53, 9.715], [1.376, 0.977, 0.847], [8.996, 9.391, 2.878], [2.926, 7.005, 6.374], [4.481, 6.847, 4.642], [2.052, 7.147, 1.974], [8.476, 8.786, 0.297], [5.043, 0.411, 1.243], [3.469, 7.398, 11.094], [1.983, 9.141, 4.909], [4.687, 6.021, 9.198], [0.407, 7.814, 7.318], [2.385, 9.763, 7.449], [6.811, 9.399, 4.366], [3.821, 2.5, 5.621], [4.638, 4.811, 6.414], [2.525, 4.949, 4.745], [11.072, 4.853, 0.444], [2.246, 7.17, 8.907], [6.037, 2.791, 0.873], [10.996, 6.779, 9.918], [0.581, 2.91, 7.796], [8.048, 0.389, 3.731], [8.417, 4.552, 0.265], [1.414, 5.259, 7.25], [4.713, 10.293, 3.39], [6.027, 9.394, 0.957], [0.226, 10.719, 6.443], [6.085, 1.084, 10.183], [11.246, 5.951, 4.234], [7.065, 4.867, 9.31]], "Si": [[6.28, 11.212, 9.095], [3.669, 5.705, 5.501], [1.646, 6.849, 7.429], [9.668, 4.176, 1.142], [8.898, 8.204, 1.764], [5.132, 4.074, 1.252], [2.584, 1.743, 4.942], [3.761, 7.31, 9.529], [3.395, 7.808, 1.349], [1.697, 3.979, 8.224], [6.954, 8.821, 11.031], [8.276, 10.111, 4.102], [8.627, 1.694, 4.525], [4.816, 10.181, 1.735], [9.156, 1.411, 0.313], [6.199, 1.261, 0.485], [5.505, 10.248, 4.8], [4.338, 3.282, 6.917], [1.705, 10.264, 6.058], [11.199, 5.213, 10.129], [0.433, 0.276, 11.017], [6.04, 5.835, 10.104], [6.523, 1.272, 6.67]], "Zr": [[0.103, 8.665, 9.197], [9.191, 4.895, 4.38], [6.189, 6.452, 3.216], [2.035, 2.588, 1.833], [9.699, 10.961, 7.054], [0.337, 6.188, 2.311]]}}, "structure_relaxed_by_dft": {"cubic_cell_side_angstrom": 11.272, "positions_angstrom": {"Al": [[10.525, 2.354, 8.988], [3.412, 8.228, 5.106], [8.336, 3.916, 9.946], [10.939, 2.372, 6.218], [4.063, 9.73, 7.671], [0.859, 4.34, 4.612]], "O": [[5.658, 2.451, 7.371], [6.867, 9.873, 9.755], [7.301, 0.372, 7.815], [10.542, 3.995, 5.605], [9.854, 9.673, 8.566], [3.207, 3.383, 8.086], [0.93, 3.983, 2.789], [9.666, 5.065, 2.469], [5.499, 5.212, 0.182], [4.906, 11.099, 8.224], [8.545, 3.127, 3.75], [0.827, 10.032, 10.419], [9.849, 2.543, 1.271], [3.559, 3.63, 1.157], [5.559, 4.664, 2.699], [8.888, 9.956, 5.53], [2.817, 1.704, 3.346], [6.58, 7.325, 10.419], [0.341, 1.356, 9.837], [4.589, 9.338, 5.874], [7.499, 5.889, 4.677], [3.391, 9.463, 1.313], [7.681, 1.973, 5.818], [7.715, 0.857, 0.868], [7.705, 7.172, 2.171], [5.745, 0.323, 5.565], [8.918, 2.157, 10.119], [10.164, 0.145, 0.292], [10.054, 4.195, 9.338], [1.227, 2.586, 5.246], [4.426, 8.544, 8.833], [4.698, 7.414, 2.174], [10.369, 7.544, 1.667], [9.85, 1.643, 7.541], [2.511, 0.274, 5.561], [10.061, 1.299, 5.069], [1.327, 4.505, 9.708], [1.397, 0.951, 0.848], [8.983, 9.373, 2.856], [2.909, 6.988, 6.354], [4.478, 6.837, 4.639], [2.055, 7.142, 1.997], [8.473, 8.775, 0.271], [5.017, 0.429, 1.223], [3.456, 7.352, 11.076], [1.959, 9.106, 4.882], [4.668, 6.001, 9.162], [0.375, 7.77, 7.293], [2.361, 9.727, 7.424], [6.778, 9.375, 4.324], [3.823, 2.486, 5.629], [4.638, 4.805, 6.417], [2.529, 4.931, 4.732], [11.041, 4.818, 0.453], [2.223, 7.142, 8.886], [6.034, 2.802, 0.875], [10.941, 6.744, 9.897], [0.589, 2.878, 7.783], [8.02, 0.404, 3.703], [8.394, 4.506, 0.279], [1.42, 5.224, 7.235], [4.681, 10.278, 3.365], [6.016, 9.384, 0.937], [0.2, 10.691, 6.418], [6.086, 1.102, 10.145], [11.238, 5.951, 4.237], [7.048, 4.835, 9.28]], "Si": [[6.266, 11.192, 9.061], [3.67, 5.689, 5.49], [1.631, 6.82, 7.405], [9.642, 4.15, 1.174], [8.892, 8.187, 1.739], [5.119, 4.08, 1.252], [2.587, 1.738, 4.932], [3.74, 7.287, 9.509], [3.382, 7.81, 1.347], [1.7, 3.948, 8.218], [6.945, 8.803, 10.986], [8.245, 10.094, 4.069], [8.611, 1.711, 4.492], [4.794, 10.166, 1.709], [9.144, 1.38, 0.334], [6.188, 1.271, 0.483], [5.476, 10.228, 4.773], [4.343, 3.274, 6.92], [1.677, 10.23, 6.032], [11.16, 5.181, 10.111], [0.45, 0.246, 10.994], [6.027, 5.82, 10.063], [6.516, 1.275, 6.643]], "Zr": [[0.082, 8.631, 9.172], [9.165, 4.924, 4.407], [6.176, 6.464, 3.214], [2.029, 2.581, 1.818], [9.637, 10.936, 7.041], [0.349, 6.169, 2.311]]}}, "run_times": ["melt and quench on the learned potential PET-MAD-S 1.6 (with VASP's single points, to correct its pressure), 6 runs (97 to 102 atoms): 3,401 to 4,935 s each on 4 vCPUs (AMD EPYC, Intel Xeon).", "r²SCAN+rVV10 relaxation in VASP, 6 runs (97 to 102 atoms): 303 to 1,247 s each on 16 vCPUs (AMD EPYC, Intel Xeon).", "r²SCAN response to a field in VASP, 4 runs (97 to 102 atoms): 1,449 to 2,244 s each on 16 vCPUs (AMD EPYC).", "r²SCAN response to a field in VASP (again, by damped steps, as the Born charges had missed their sum rule), 2 runs (99 to 102 atoms): 2,628 to 2,965 s each on 16 vCPUs (AMD EPYC).", "r²SCAN+rVV10 force constants in VASP, 4 runs (97 to 102 atoms): 487 to 891 s each on 16 vCPUs (AMD EPYC, Intel Xeon).", "r²SCAN+rVV10 elastic constants in VASP, 6 runs (97 to 102 atoms): 747 to 1,205 s each on 16 vCPUs (AMD EPYC).", "HSE06 levels in VASP, 4 runs (97 to 102 atoms): 120 to 283 s each on 16 vCPUs (AMD EPYC, Intel Xeon).", "r²SCAN optical spectrum in VASP, 4 runs (97 to 102 atoms): 416 to 717 s each on 16 vCPUs (AMD EPYC, Intel Xeon)."]}